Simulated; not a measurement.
{"material": "amorphous SiO₂/largely crystalline HfO₂ with an oxide layer of 50% Sr and 50% Y", "family": "dipole layers between amorphous silica and largely crystalline hafnia", "design": {"dopant": "Sr", "codopant": "Y", "share": 50}, "added_cations_1e14_per_cm2": {"Sr": 3.63, "Y": 3.63}, "method": "Learned potentials made this structure. NEP89 quenched the two films, and PET-MAD relaxed them, and then, with every mass set to 25 u, melted the middle of the stack at 5000 K, held it at 3200 K for 4.5 ps, cooled it to 1400 K in 9 ps and then to 100 K, and relaxed it. r²SCAN at 500 eV (PAW, Γ point, dipole correction) then relaxed it for up to 12 steps, towards 0.12 eV/Å. Atoms tagged 0 stayed where the potentials put them, and those tagged 2 moved as one body. The undoped stacks' and crystalline oxides' values were calculated beforehand in the DFT code, with the same PAW files. A threshold shift is the vacuum step of a blank, which is the same stack with a layer of HfO₂, less this stack's.", "check_against_measurements": "This method missed its check: for six elements, differences between mean shifts were 0.32 V off, where 0.25 was allowed and predicting no change gives 0.44. That supports a large change's direction, and not its size. The other quantities are unchecked. Measured with Sr alone, in other stacks: the most negative of five caps of unknown dose (Kirsch et al., Applied Physics Letters, 2008), whose shifts were 0.25 to 0.6 V in size (Sivasubramani et al., VLSI Symposium 2007). Measured with Y alone, in other stacks: −0.14 V for 0.1 nm of its oxide, and −0.22 V for 0.7 nm (Zheng et al., IEEE Transactions on Electron Devices, 2022).", "limits": "There is no silicon channel, gate metal or fixed charge, and the layer was put at the interface by hand. The potentials have no explicit long-range electrostatics. PET-MAD's energies favour large dipoles more than r²SCAN's do, so it probably exaggerates differences between layers. The slab's free faces can set its gap. The melt's height is fixed by an assumed volume for each oxide, which the added thickness mostly repeats.", "note": "This is one small glass. Its step scatters from glass to glass by 0.6 to 1.2 V, depending on the layer, so only the mean of many is a prediction. A state's shares are as the DFT code divides it among the atoms, and another division would give other shares.", "zero_of_the_shifts": "The blank only adds HfO₂ to HfO₂, which should shift nothing, yet its vacuum step lies 0.26 ± 0.05 V from that of the stack with no layer, for an unknown cause. So the zero of these shifts is unsure by about that much, and those from the blank were mostly more negative than the measured ones.", "threshold_shift_of_all_cells_V": {"mean": -0.611, "standard_error": 0.078, "cells": 128, "mean_from_the_stack_with_no_layer": -0.346}, "r2SCAN": {"vacuum_step_hafnia_less_silica_eV": -0.281, "slab_gap_eV": 4.041, "highest_filled_state_shares": {"O": 0.94, "Si": 0.0, "Hf": 0.02, "Sr": 0.01, "Y": 0.03}, "lowest_empty_state_shares": {"O": 0.62, "Si": 0.12, "Hf": 0.12, "Sr": 0.07, "Y": 0.07}, "threshold_shift_V": -0.515, "largest_force_left_eV_per_angstrom": 0.095, "dopants": {"Sr": {"effective_coordination_number": 4.72, "oxygen_bond_angstrom": 2.524, "share_of_its_oxygens_on_Si": 0.22, "share_of_its_oxygens_on_Hf": 0.78}, "Y": {"effective_coordination_number": 5.29, "oxygen_bond_angstrom": 2.275, "share_of_its_oxygens_on_Si": 0.15, "share_of_its_oxygens_on_Hf": 0.9}}, "Si_O_Si_bridges": 45, "oxygens_on_one_Si": 6, "O_O_bonds": 0}, "structure_from_the_learned_potentials": {"cell_angstrom": [10.5, 10.5, 29.0], "elements": "O Si O O Si O O O Si O O O Si Si O O Si O O Si Si Si O O O O O O O Si Si O O Si O Si Si O Si O O O O O O O Si O O Si O Si O Si O Si O O O Si O O O Si O O Si Si O O O O O O Hf O O Hf O Hf O Hf O O Hf O O O O O O Hf O O Hf Hf O O Hf O Hf O O O O O O Hf Hf Hf O Hf O Hf Hf O Hf O O O O Hf O O O Hf Hf O O Hf O O O Hf O O Hf O O O Hf O O O O Sr Y O O Y O Sr Sr O O Y Y O Sr O O O", "tags": "111010011110011110000000011011011100110100001000111110100110100100001011222122221211212122112121111122112111112221121122112212211222121112221221111111111111111111", "positions_angstrom": [[0.948, 9.494, 11.908], [8.814, 10.411, 13.776], [5.94, 6.122, 9.168], [5.727, 4.44, 7.334], [4.855, 8.86, 11.312], [9.86, 3.636, 5.934], [4.069, 10.345, 7.672], [7.713, 7.927, 10.534], [10.392, 0.022, 11.305], [7.075, 3.989, 9.799], [5.826, 7.922, 12.256], [3.89, 1.062, 5.33], [5.192, 7.603, 6.118], [5.798, 1.402, 10.876], [0.686, 5.347, 10.27], [3.187, 5.855, 9.272], [1.605, 6.302, 9.352], [2.062, 2.992, 5.682], [9.553, 6.292, 6.092], [6.739, 4.906, 8.491], [4.602, 10.347, 6.127], [10.162, 10.208, 6.56], [0.714, 2.523, 7.87], [4.682, 3.587, 5.246], [3.867, 2.398, 7.588], [7.968, 9.218, 13.007], [4.656, 2.388, 11.527], [0.279, 1.008, 5.762], [8.859, 2.212, 9.059], [8.548, 8.716, 9.394], [3.622, 2.554, 5.969], [1.669, 7.735, 10.144], [5.54, 10.338, 11.322], [7.484, 7.914, 12.138], [6.201, 0.14, 6.295], [4.479, 6.776, 8.962], [1.937, 8.265, 11.667], [2.525, 1.364, 12.67], [4.22, 1.172, 8.614], [3.149, 1.215, 9.865], [7.399, 4.626, 5.358], [4.439, 8.884, 5.42], [8.222, 4.952, 7.805], [5.248, 6.187, 5.323], [5.686, 1.383, 9.25], [1.017, 6.368, 7.799], [5.783, 4.693, 5.741], [9.318, 7.638, 8.427], [1.951, 3.344, 11.143], [0.54, 4.175, 11.406], [3.411, 8.851, 12.004], [2.986, 2.034, 11.326], [9.681, 0.66, 12.622], [8.778, 4.847, 6.258], [7.304, 1.918, 11.253], [7.301, 9.563, 6.797], [8.658, 9.953, 6.019], [0.444, 1.221, 10.345], [1.712, 7.1, 12.766], [10.303, 7.266, 7.183], [9.501, 3.566, 11.125], [10.142, 0.188, 8.114], [4.367, 7.405, 7.488], [8.208, 2.963, 10.337], [7.586, 9.566, 8.4], [0.325, 8.695, 6.529], [10.347, 1.604, 8.881], [0.586, 2.57, 6.254], [7.958, 6.534, 12.776], [6.732, 8.081, 6.395], [9.393, 9.688, 10.361], [4.609, 8.114, 9.906], [8.791, 9.307, 21.74], [5.292, 6.584, 21.939], [1.793, 8.058, 23.325], [8.467, 5.207, 17.879], [3.534, 1.663, 23.749], [0.038, 0.222, 22.219], [5.285, 4.055, 21.742], [0.039, 5.471, 22.226], [8.152, 7.957, 18.643], [5.294, 8.058, 23.329], [3.608, 5.15, 20.072], [2.432, 5.128, 15.362], [7.04, 0.22, 22.226], [1.726, 6.016, 18.102], [7.038, 1.66, 23.754], [7.094, 2.893, 19.7], [0.042, 9.354, 23.692], [1.79, 6.584, 21.937], [9.528, 2.761, 18.322], [8.704, 4.117, 19.529], [1.788, 1.334, 21.933], [0.006, 5.135, 19.933], [8.786, 2.807, 23.33], [1.808, 0.283, 19.561], [3.582, 0.059, 20.159], [7.991, 0.987, 14.672], [6.985, 4.575, 16.386], [6.986, 5.435, 20.138], [1.786, 2.806, 23.326], [7.045, 9.354, 23.702], [10.415, 0.107, 20.141], [9.643, 9.558, 14.91], [3.541, 6.914, 23.749], [5.01, 0.413, 17.568], [3.87, 7.088, 15.362], [5.43, 4.22, 19.629], [9.003, 2.062, 16.55], [3.539, 5.839, 17.088], [0.038, 1.659, 23.75], [3.54, 5.471, 22.224], [8.791, 6.585, 21.938], [3.415, 1.89, 17.642], [1.875, 4.336, 19.403], [8.789, 1.337, 21.937], [1.852, 6.902, 14.721], [10.45, 8.974, 17.898], [3.544, 9.356, 23.7], [0.043, 6.912, 23.753], [5.88, 3.874, 14.886], [8.831, 9.656, 19.296], [5.297, 9.305, 21.744], [5.29, 1.333, 21.94], [1.966, 8.861, 15.398], [8.793, 8.058, 23.327], [7.039, 5.47, 22.227], [4.222, 7.605, 17.902], [5.632, 9.813, 15.215], [3.539, 0.22, 22.223], [7.029, 4.102, 23.703], [1.796, 9.305, 21.739], [1.879, 2.234, 19.21], [5.286, 2.808, 23.328], [7.051, 10.402, 20.004], [8.255, 0.292, 17.685], [6.47, 1.267, 18.615], [8.78, 4.057, 21.745], [7.043, 6.91, 23.754], [1.786, 4.055, 21.743], [0.597, 9.93, 16.284], [0.031, 4.102, 23.7], [3.535, 4.105, 23.7], [4.784, 2.43, 19.032], [6.917, 2.414, 16.912], [7.535, 8.666, 16.039], [3.977, 9.176, 16.392], [2.245, 0.073, 17.584], [5.422, 5.034, 17.705], [10.104, 6.682, 17.868], [0.404, 4.572, 12.975], [5.745, 7.969, 19.717], [1.814, 2.837, 14.404], [3.66, 1.88, 15.709], [7.321, 6.265, 15.414], [9.242, 5.506, 14.2], [5.756, 1.519, 15.128], [8.815, 3.79, 15.526], [5.431, 5.944, 13.776], [0.305, 1.387, 15.96], [10.488, 6.704, 15.584], [2.978, 3.885, 17.708]]}, "structure_after_r2SCAN": {"cell_angstrom": [10.5, 10.5, 29.0], "elements": "O Si O O Si O O O Si O O O Si Si O O Si O O Si Si Si O O O O O O O Si Si O O Si O Si Si O Si O O O O O O O Si O O Si O Si O Si O Si O O O Si O O O Si O O Si Si O O O O O O Hf O O Hf O Hf O Hf O O Hf O O O O O O Hf O O Hf Hf O O Hf O Hf O O O O O O Hf Hf Hf O Hf O Hf Hf O Hf O O O O Hf O O O Hf Hf O O Hf O O O Hf O O Hf O O O Hf O O O O Sr Y O O Y O Sr Sr O O Y Y O Sr O O O", "tags": "111010011110011110000000011011011100110100001000111110100110100100001011222122221211212122112121111122112111112221121122112212211222121112221221111111111111111111", "positions_angstrom": [[0.857, 9.289, 11.902], [8.718, 9.955, 13.638], [5.915, 6.091, 9.184], [5.727, 4.44, 7.334], [4.832, 8.813, 11.298], [9.86, 3.636, 5.934], [4.069, 10.345, 7.672], [7.649, 7.745, 10.382], [10.369, -0.107, 11.298], [7.084, 4.003, 9.814], [5.703, 7.686, 12.115], [3.89, 1.062, 5.33], [5.192, 7.603, 6.118], [5.782, 1.35, 10.908], [0.683, 5.317, 10.2], [3.202, 5.828, 9.271], [1.624, 6.301, 9.321], [2.062, 2.992, 5.682], [9.553, 6.292, 6.092], [6.739, 4.906, 8.491], [4.602, 10.347, 6.127], [10.162, 10.208, 6.56], [0.714, 2.523, 7.87], [4.682, 3.587, 5.246], [3.867, 2.398, 7.588], [7.882, 8.886, 12.753], [4.582, 2.296, 11.523], [0.279, 1.008, 5.762], [8.884, 2.258, 9.091], [8.503, 8.661, 9.38], [3.622, 2.554, 5.969], [1.684, 7.768, 10.015], [5.584, 10.279, 11.368], [7.346, 7.585, 11.958], [6.201, 0.14, 6.295], [4.479, 6.776, 8.962], [1.975, 8.185, 11.58], [2.367, 1.155, 12.482], [4.22, 1.172, 8.614], [3.096, 1.2, 9.792], [7.399, 4.626, 5.358], [4.439, 8.884, 5.42], [8.222, 4.952, 7.805], [5.248, 6.187, 5.323], [5.672, 1.354, 9.281], [1.017, 6.368, 7.799], [5.783, 4.693, 5.741], [9.318, 7.638, 8.427], [1.935, 3.307, 11.123], [0.568, 4.192, 11.368], [3.369, 8.946, 11.916], [2.922, 1.951, 11.264], [9.606, 0.41, 12.646], [8.778, 4.847, 6.258], [7.273, 1.936, 11.268], [7.301, 9.563, 6.797], [8.658, 9.953, 6.019], [0.382, 1.15, 10.366], [1.957, 6.843, 12.452], [10.303, 7.266, 7.183], [9.481, 3.579, 11.23], [10.142, 0.188, 8.114], [4.367, 7.405, 7.488], [8.204, 2.97, 10.371], [7.586, 9.566, 8.4], [0.325, 8.695, 6.529], [10.347, 1.604, 8.881], [0.586, 2.57, 6.254], [7.771, 6.166, 12.54], [6.732, 8.081, 6.395], [9.336, 9.615, 10.348], [4.59, 8.141, 9.851], [8.55, 8.517, 21.402], [5.051, 5.794, 21.601], [1.552, 7.268, 22.987], [8.233, 4.518, 17.566], [3.293, 0.873, 23.411], [-0.202, -0.568, 21.881], [5.044, 3.265, 21.404], [-0.202, 4.681, 21.888], [7.939, 7.27, 18.226], [5.053, 7.268, 22.991], [3.347, 4.35, 19.736], [2.129, 4.434, 15.142], [6.799, -0.57, 21.888], [1.48, 5.228, 17.814], [6.797, 0.87, 23.416], [6.892, 2.172, 19.379], [-0.199, 8.564, 23.354], [1.549, 5.794, 21.599], [9.425, 2.141, 18.057], [8.473, 3.436, 19.224], [1.548, 0.544, 21.595], [-0.224, 4.413, 19.648], [8.545, 2.017, 22.992], [1.571, -0.589, 19.213], [3.357, -0.729, 19.803], [7.81, 0.404, 14.563], [6.747, 3.887, 16.092], [6.726, 4.704, 19.8], [1.545, 2.016, 22.988], [6.804, 8.564, 23.364], [10.175, -0.61, 19.823], [9.479, 8.95, 14.67], [3.3, 6.124, 23.411], [4.89, -0.264, 17.136], [3.635, 6.318, 14.992], [5.184, 3.468, 19.303], [8.837, 1.434, 16.312], [3.273, 5.093, 16.775], [-0.203, 0.869, 23.412], [3.299, 4.681, 21.886], [8.55, 5.795, 21.6], [3.216, 1.105, 17.38], [1.608, 3.513, 19.078], [8.548, 0.547, 21.598], [1.602, 6.152, 14.308], [10.332, 8.265, 17.693], [3.303, 8.566, 23.362], [-0.198, 6.122, 23.415], [5.692, 3.216, 14.565], [8.605, 8.925, 19.011], [5.056, 8.515, 21.406], [5.049, 0.543, 21.602], [1.729, 8.094, 15.084], [8.552, 7.268, 22.988], [6.798, 4.68, 21.889], [3.973, 6.881, 17.536], [5.444, 9.093, 14.833], [3.298, -0.57, 21.885], [6.788, 3.312, 23.365], [1.555, 8.515, 21.401], [1.668, 1.388, 18.876], [5.045, 2.018, 22.99], [6.799, 9.629, 19.675], [8.094, -0.354, 17.44], [6.287, 0.55, 18.319], [8.539, 3.267, 21.407], [6.803, 6.12, 23.416], [1.545, 3.265, 21.405], [0.445, 9.195, 16.048], [-0.209, 3.312, 23.361], [3.294, 3.315, 23.362], [4.582, 1.657, 18.749], [6.75, 1.785, 16.657], [7.364, 8.01, 15.734], [3.777, 8.415, 15.988], [2.118, -0.73, 17.242], [5.175, 4.307, 17.383], [9.9, 5.968, 17.554], [0.489, 4.67, 12.923], [5.514, 7.181, 19.362], [1.545, 2.23, 14.384], [3.431, 1.172, 15.434], [7.088, 5.603, 15.114], [8.943, 4.944, 13.965], [5.525, 0.797, 14.93], [8.67, 3.151, 15.229], [5.263, 5.332, 13.412], [0.121, 0.67, 15.773], [10.234, 6.094, 15.296], [2.742, 3.101, 17.395]]}, "run_times": ["melt and quench of 2 cells with the learned potential PET-MAD, 64 runs (162 atoms): 1,998 to 7,492 s each on 4 vCPUs (AMD EPYC, Intel Xeon).", "r²SCAN relaxation, 128 runs (162 atoms): 122 to 1,138 s each on 16 vCPUs (AMD EPYC, Intel Xeon).", "HSE06 single point, 4 runs (162 atoms): 464 to 1,174 s each on 16 vCPUs (AMD EPYC, Intel Xeon)."]}